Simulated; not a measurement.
{"fragment": "Si2", "formula": "Si2", "face": "Ir(111)", "about": "Part of a survey of atoms and small clusters of C, B, Si and P, some with N or O, which a precursor or co-reactant might leave in the thermal atomic layer deposition of Ir on itself. The slab was cut from the crystal at rev-vdW-DF2's lattice (a = 3.859 Å), and is 11.1 Å thick, with its lowest 67% of atoms held. In rev-vdW-DF2's tests of this slab with Cl, CO and an adatom, a finer k-mesh than the energies' moved an energy of adsorption by up to 0.02 eV (1.0%), a wider cell (where the site was the same) by 0.05 eV (2.3%), and more held layers by 0.06 eV (2.9%), where the percentages are of those energies' mean size.", "method": "Plane-wave PAW DFT. rev-vdW-DF2 made the structures and vibrations, from starts that learned potentials proposed, and r²SCAN+rVV10, optB88-vdW and RPBE are single points on those structures. optB88-vdW is close kin to rev-vdW-DF2, so their agreement shows little, and RPBE has no dispersion, so it binds large fragments too weakly. A star marks what is adsorbed. Each fragment is alone in its cell on a clean face, where a film that grows is crowded and rough. Energies are electronic, with no zero-point energy unless they say so. The slab is Ir96, with its lowest 64 atoms held, in a cell of 1.03 nm² by 25 Å, with a dipole correction. Its k-mesh is 2×2 shifted for structures and 3×3 shifted for energies, which are extrapolated from a Gaussian smearing of 0.2 eV. Each energy had a search for lower electronic states. rev-vdW-DF2's also tested for a magnet, and the other methods have spin only where it found one. Free molecules and solids were relaxed in rev-vdW-DF2 too, in cells and meshes of their own, and each method has one cutoff for them and the slab. Atoms count as bonded within 1.22 times the sum of their covalent radii plus 0.1 Å, and hollows of different stacking aren't told apart. Wavenumbers are with the slab held still, so by the reduced mass the stretch of a bond to one of its atoms is too low, by up to about half where that atom is much the lighter.", "search": "The learned potential PET-MAD relaxed 40 starts, which were made by docking it at random sites. It then tried 16 changes to the lowest. Another learned potential relaxed 48 more starts. DFT relaxed 4 of the proposed structures.", "known_errors": ["Against 9 binding energies of H, O and small molecules on Ru, Rh and Ir, derived from measurements, the mean absolute error was 0.33 eV (29% of the mean size) in rev-vdW-DF2, 0.49 (43%) in r²SCAN+rVV10, 0.33 (29%) in optB88-vdW and 0.29 (25%) in RPBE. In rev-vdW-DF2, all of them were too strong. RPBE's error is mostly that of NH₃ and two alkanes, which it binds too weakly or not at all. In rev-vdW-DF2, 7 differences between them of over 0.2 eV (0.61 on average) were 25% off, and 100% had the right sign. So rev-vdW-DF2 missed our pass mark (0.2 eV and 25%, with differences under 50% off and 85% right in sign). Trends between faces are barely tested. No measured case had a halogen, a precursor or a large ligand, or was on Mo or a compound.", "No measured case had B, Si, P, a bare cluster or a C–C scission, and the error in an energy of formation grows with each atom.", "A random 75 early fragments were searched again, about three times as hard and from another seed. In rev-vdW-DF2 that found a state over 0.1 eV lower (3% of a mean formation energy) in 6 of them, by at most 0.8 eV. The larger ones among them had had about 50 to 65 starts on PET-MAD, where later ones have 112."], "first_starts_that_became_something_else_on_PET-MAD": {"2 Si*": 38}, "outcome": "No minimum was found in which it stays whole. In rev-vdW-DF2 the lowest of its starts relaxed to 2 Si*.", "run_times": ["a search for a fragment's poses with the learned potential PET-MAD (98 atoms): 143 s on 16 vCPUs (AMD EPYC).", "relaxations with a learned potential, and not DFT (98 atoms): 5 s on one shared H100.", "rev-vdW-DF2 relaxation of a slab, 5 runs (96 to 98 atoms): 58 to 364 s each on 16 vCPUs (AMD EPYC, Intel Xeon).", "rev-vdW-DF2 single point on a slab, with a search for lower electronic states, 2 runs (96 atoms): 31 to 459 s each on 16 vCPUs (AMD EPYC).", "r²SCAN+rVV10 single point on a slab, with a search for lower electronic states (96 atoms): 200 s on 16 vCPUs (AMD EPYC).", "optB88-vdW single point on a slab, with a search for lower electronic states (96 atoms): 49 s on 16 vCPUs (AMD EPYC).", "RPBE single point on a slab, with a search for lower electronic states (96 atoms): 59 s on 16 vCPUs (AMD EPYC)."]}